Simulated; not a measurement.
{"formula": "BaIrAl3", "space_group": "Imma", "property": "relaxed structure and formation energy", "method": {"name": "r²SCAN", "program": "dft", "known_error": "On alloys and other crystals with few anions or none in our tests, it missed measured formation enthalpies by 0.05 eV per atom and volumes by 1.5% on average. Its competing phases and elements may have used one too. Put on one zero, their energies agreed within 0.13 meV per atom in nine of ten, but about one magnetic run in fifty ended in another state."}, "notes": ["A learned potential took the relaxation's first steps, and DFT finished it. No distortion of lower symmetry was looked for, except any that an order of spins or orbitals brings, so the crystal may be unstable against one.", "The values with spin–orbit coupling rest on a further run, with no atom moved. All the others leave it out.", "The hull is built from a list of measured and predicted phases of these elements, in the same method. Most of those were relaxed by a learned potential and then loosely by DFT, which in a few left the potential's cell as it was.", "In our tests the cohesive energies of 22 transition metals missed by 0.4 eV per atom on average, and a compound carries its elements' errors in proportion.", "The states at the Fermi level are averaged over about 0.1 eV.", "A label such as Al1 counts that element's sites, in the structure's order.", "The formation energy is relative to bcc Ba, fcc Ir and fcc Al.", "Our list of phases has no other structure of this formula, so none was compared."], "structure": {"cell": {"a": 6.353, "b": 9.743, "c": 7.187}, "sites": [["Ba", "4e", 0, 0.25, 0.4029], ["Ir", "4a", 0, 0, 0], ["Al", "4e", 0, 0.25, 0.9157], ["Al", "8g", 0.25, 0.5525, 0.25]], "relaxed_in": "r²SCAN", "before_relaxation": {"source": "a calculated one from the Open Quantum Materials Database", "space_group": "Imma", "cell": {"a": 6.428, "b": 9.764, "c": 7.211}, "sites": [["Ba", "4e", 0, 0.25, 0.4095], ["Ir", "4a", 0, 0, 0], ["Al", "4e", 0, 0.25, 0.9189], ["Al", "8g", 0.25, 0.5504, 0.25]]}}, "values": {"formation_energy_eV_per_atom": -0.643, "energy_above_hull_meV_per_atom": 6, "cohesive_energy_eV_per_atom": 4.63, "band_gap_eV": 0.0, "states_at_fermi_level_per_eV_per_atom": 0.23, "unenhanced_sommerfeld_coefficient_mJ_per_K2_per_mol_of_atoms": 0.53, "density_g_per_cm3": 6.13, "volume_Å3_per_atom": 22.24, "magnetic_order": "none", "formation_energy_with_spin_orbit_eV_per_atom": -0.637, "band_gap_with_spin_orbit_eV": 0.0, "states_at_fermi_level_with_spin_orbit_per_eV_per_atom": 0.22, "dimensions_of_bonding": 3, "is_polar": false, "nearest_neighbours_Å": {"Ir–Al": 2.45, "Ba–Al": 3.43}, "neighbours": {"Ba": "12 Al at 3.43 to 3.69 Å, 2 Ir at 3.78 Å and 2 Ba at 3.86 Å", "Ir": "6 Al (4 at 2.45 and 2 at 2.51 Å) and 2 Ba at 3.78 Å", "Al1": "2 Ir at 2.51 Å (152° apart), 4 Al at 2.76 Å and 4 Ba (2 at 3.43, 1 at 3.50 and 1 at 3.69 Å)", "Al2": "2 Ir at 2.45 Å (156° apart), 4 Al (2 at 2.76 and 2 at 3.18 Å) and 4 Ba (2 at 3.52 and 2 at 3.53 Å)"}, "lowest_mixture_of_other_formulas": [{"formula": "BaIr2Al5", "space_group": "Immm", "share_of_atoms": 0.711, "formation_energy_eV_per_atom": -0.744, "structure_is_from": "Alexandria"}, {"formula": "Ba4Al5", "space_group": "P6_3/mmc", "share_of_atoms": 0.2, "formation_energy_eV_per_atom": -0.292, "structure_is_from": "the Materials Project"}, {"formula": "BaIrAl2", "space_group": "Cmcm", "share_of_atoms": 0.089, "formation_energy_eV_per_atom": -0.686, "structure_is_by_analogy": true}], "energy_above_that_mixture_meV_per_atom": 6}, "notes_on_the_results": {"notes": ["The relaxed crystal is itself among the listed phases, one from OQMD.", "No lower state came from starting with parallel or opposed spins. The first, coarse run had moments, which died in the relaxation.", "It has no gap, as the valence and conduction bands overlap, by at least 0.41 eV.", "With spin–orbit coupling it has no gap, as the valence and conduction bands overlap by at least 0.36 eV. Without it there is none, as they overlap by at least 0.41 eV. The two overlaps come from different k-points, so a change in them needn't all be the coupling's."]}, "run_times": {"relaxation_and_ground_state": ["The learned potential PET-MAD, first guess at the structure, which DFT may not use (10 atoms): 20 s on 4 vCPUs (AMD EPYC).", "r²SCAN single point, 6 runs (10 atoms): from 10 s (48 k-points, spin-polarised) to 24 s (384 k-points) on 4 vCPUs (AMD EPYC), summing to 92 s.", "r²SCAN single point, 5 runs (spin-polarised, light settings): from 8 s to 11 s (both of those: 20 atoms, 72 k-points) on 16 vCPUs (AMD EPYC), summing to 48 s.", "r²SCAN relaxation, 2 runs (10 atoms, 192 k-points, spin-polarised, 5 steps): 14 s each on 16 vCPUs (AMD EPYC).", "r²SCAN single point with band energies, 2 runs (10 atoms, 192 k-points): 11 s (bands at 171 k-points) and 24 s (bands at 599 k-points) on 16 vCPUs (AMD EPYC).", "r²SCAN single point with band energies, 2 runs (10 atoms, 192 k-points): 13 s (bands at 26 k-points) and 14 s (bands at 35 k-points) on 4 vCPUs (AMD EPYC).", "r²SCAN single point with density of states (10 atoms, 75 k-points, 600-point k-mesh for the density of states): 12 s on 16 vCPUs (AMD EPYC).", "r²SCAN+SOC single point with density of states (10 atoms, 75 k-points, 600-point k-mesh for the density of states): 17 s on 16 vCPUs (AMD EPYC).", "r²SCAN+SOC single point with band energies (10 atoms, 75 k-points, bands at 13 k-points): 9 s on 16 vCPUs (AMD EPYC).", "Together these used 49 vCPU-minutes."]}}